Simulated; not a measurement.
{"formula": "RbK(BF4)2", "space_group": "R-3m", "property": "Bader charges", "method": {"name": "r²SCAN, with Bader's analysis of the density", "program": "our DFT code", "known_error": "In our tests on over 100 crystals, our DFT code's and VASP's mean charges of an element differed by 0.01 e in the median, and by about 0.3 e at most, in perchlorates, where our DFT code's match a calculation with all the electrons."}, "notes": ["A Bader charge is not an oxidation state: in a salt it's usually smaller, and in an alloy it also counts how the atoms share the space.", "Our own script averages the atoms' charges, and gives any maximum of the density on a bond between two like atoms of a non-metal or metalloid to those atoms.", "The remaining notes are on the crystal's structure and ground state.", "The gap of a halide in r²SCAN is typically 25 to 35% too narrow, by our tests."], "structure": {"cell": {"a": 5.346, "c": 21.01}, "sites": [["Rb", "3a", 0, 0, 0], ["K", "3b", 0, 0, 0.5], ["B", "6c", 0, 0, 0.2391], ["F", "6c", 0, 0, 0.1724], ["F", "18h", 0.1425, 0.8575, 0.2617]], "relaxed_in": "r²SCAN", "starting_structure": "a calculated one, made by putting other elements into a structure from the Materials Project or the Crystallography Open Database and relaxing it with the learned potential PET-OMat"}, "values": {"mean_charges_e": {"Rb": 0.94, "K": 0.92, "B": 2.52, "F": -0.86}, "mean_basin_volumes_Å3": {"Rb": 26.6, "K": 18.3, "B": 1.0, "F": 15.7}}, "ground_state": {"method": "r²SCAN", "program": "our DFT code", "energy_above_hull_meV_per_atom": 8, "magnetic_order": "none"}, "notes_on_the_results": {"notes": ["The remaining notes are on the crystal's structure and ground state.", "The crystal's relaxation began in space group R-3 with 12 atoms in the primitive cell, and ended within 0.03 Å of the higher symmetry of space group R-3m."]}, "run_times": {"this_property": ["Our DFT code, r²SCAN single point with Bader charges (12 atoms, 245 k-points): 20 s on 4 vCPUs (Intel Xeon)."]}}